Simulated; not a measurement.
{"material": "amorphous Zr₄₉Sc₃₂Hf₁₉ oxynitride with 9% N", "family": "amorphous high-κ oxides", "design": {"base": "Zr", "second": "Sc", "second_percent": 32, "third": "Hf", "third_percent": 19, "fourth": null, "fourth_percent": 0, "nitrogen": 9}, "nominal_atomic_percent": {"Hf": 6.88, "N": 5.74, "O": 58.04, "Sc": 11.59, "Zr": 17.75}, "method": "One cell of this glass, which learned potentials quenched from the melt and DFT then relaxed. One cell's values scatter about the glass's. Springs kept the hot anions from pairing. So fast a quench leaves more disorder than a real glass has, and the composition may really crystallise or unmix. VASP then calculated the cells in r²SCAN+rVV10 at one k-point, without spin. A cell counts as relaxed if no force is over 0.15 eV/Å. A learned potential proposes how the ions follow a strain or a field, and directions in which it slides are pinned. That can leave one cell's modulus a fifth too high. The moduli are Voigt's averages, an upper bound. Neighbours are counted within 1.32 times the cation's usual distance to its three nearest anions, and their means are over the cations. The mean bond length averages each kind of bond's median. The formation energy is from the elements' crystals and molecules, whose runs had their own cutoff and k-meshes, with no correction. The electrons' responses are plain r²SCAN's. The spectrum is of independent electrons on a finer mesh, with the empty bands raised by HSE06's shift. Tauc's line is fitted where α is 30,000 to 200,000 per cm, and no gap is given where it ends well below the cells' lowest transitions. The index is at 633 nm, from ε∞ in a finite field, with that spectrum's dispersion.", "check_against_measurements": {"summary": "Against measurements on dense films and bulk glasses of oxides and oxynitrides, this method's mean error, and its root-mean-square error in a change, were: density 1% low and 5% (45 cases); Young's modulus 18% low and 21% (29 cases); index 1% high and 3% (34 cases); dielectric constant κ 3% low and 37% (76 cases); Tauc gap 13% low and 23% (31 cases, and 1 with no value). Over amorphous materials of all sorts, they were 1% high and 2% for 50 bond lengths, and 1% high and 13% for 53 coordination numbers. No formation energy or thermal conductivity was compared.", "properties": {"density": {"bar": "met", "least_change_taken_as_resolved": "12%"}, "Young's modulus": {"bar": "missed, with an error in a change of 21% (23% among films), against a bar of 11% and 64% for predicting no change", "least_change_taken_as_resolved": "26%"}, "refractive index": {"bar": "missed, with an error in a change of 4.1% among films, against a bar of 3.5% and 19% for predicting no change", "least_change_taken_as_resolved": "7%"}, "dielectric constant κ": {"bar": "missed, with an error in a change of 37% (45% among films), against a bar of 15% and 90% for predicting no change", "least_change_taken_as_resolved": "57%"}, "Tauc gap": {"bar": "missed, with an error in a change of 23%, against a bar of 9% and 39% for predicting no change", "least_change_taken_as_resolved": "26%"}, "mean bond length": {"bar": "missed, with an error in a change of 2.7% among films, against a bar of 2% and 22% for predicting no change", "least_change_taken_as_resolved": "4%"}, "mean coordination number": {"bar": "missed, with an error in a change of 13% (15% among films), against a bar of 10% and 69% for predicting no change", "least_change_taken_as_resolved": "17%"}}}, "known_limit": "In the comparison with measurements, five of nine films with much La or Zr had a calculated κ of 1.6 to 1.8 times the measured one, though two of LaLuO₃ had a third too little. So a rise in κ that comes from adding either may not be real.", "atoms_in_the_cell": {"Hf": 7, "N": 6, "O": 59, "Sc": 12, "Zr": 18}, "density_g_per_cm3": 5.947, "youngs_modulus_gpa": 146.561, "mean_coordination": 6.297, "mean_bond_length_angstrom": 2.128, "formation_energy_ev_per_atom": -3.51, "static_dielectric_constant": 28.77, "refractive_index": 2.241, "tauc_gap_ev": 4.121, "bulk_modulus_gpa": 141.661, "shear_modulus_gpa": 55.199, "electronic_dielectric_constant": 4.814, "hse06_gap_between_levels_at_gamma_ev": 4.249, "failures": [], "structure_from_the_learned_potential": {"cubic_cell_side_angstrom": 10.754, "positions_angstrom": {"Hf": [[0.988, 1.794, 0.082], [9.912, 4.296, 5.097], [4.907, 5.582, 2.683], [2.149, 2.867, 7.082], [7.773, 8.963, 0.038], [5.169, 2.049, 7.562], [1.195, 6.045, 7.046]], "N": [[10.643, 0.563, 1.625], [3.901, 2.371, 5.965], [7.494, 10.422, 9.193], [7.408, 10.631, 1.148], [0.241, 5.393, 8.773], [9.877, 0.618, 4.452]], "O": [[4.117, 1.335, 3.406], [5.35, 1.613, 1.139], [1.486, 8.514, 1.961], [6.144, 8.092, 9.743], [0.256, 6.294, 2.012], [1.574, 10.671, 10.232], [4.799, 8.85, 7.416], [0.551, 10.333, 7.816], [3.779, 9.332, 9.831], [2.189, 4.816, 0.8], [9.352, 1.663, 9.874], [8.795, 9.938, 6.655], [5.113, 6.882, 4.229], [3.058, 2.293, 10.744], [8.348, 3.102, 4.93], [3.67, 3.458, 8.375], [2.508, 9.671, 6.228], [10.416, 8.692, 4.785], [6.994, 8.155, 5.89], [6.468, 8.138, 1.717], [0.188, 3.784, 6.747], [8.145, 4.415, 8.981], [4.275, 9.945, 1.523], [9.63, 9.203, 9.876], [0.468, 3.359, 3.868], [1.534, 1.358, 5.687], [7.363, 1.613, 3.257], [2.567, 4.732, 6.285], [7.643, 3.261, 0.848], [1.72, 2.464, 1.945], [3.516, 0.678, 8.168], [8.107, 7.404, 8.012], [0.135, 6.12, 5.198], [6.277, 0.53, 6.608], [8.518, 5.535, 6.157], [10.566, 3.537, 0.287], [9.047, 1.804, 7.231], [2.485, 7.625, 4.408], [10.636, 7.671, 7.315], [1.01, 2.379, 8.809], [1.942, 10.487, 3.85], [5.958, 4.266, 3.986], [6.172, 3.616, 6.793], [9.303, 8.719, 1.691], [0.895, 7.801, 10.162], [3.539, 4.367, 3.388], [4.983, 4.384, 0.928], [7.325, 10.103, 3.994], [8.477, 6.621, 0.017], [3.618, 6.612, 10.189], [8.377, 7.255, 3.921], [4.634, 9.524, 4.405], [5.719, 5.365, 9.242], [5.137, 6.125, 6.76], [9.295, 4.7, 2.964], [2.698, 7.351, 7.541], [5.695, 1.733, 9.463], [6.994, 5.557, 1.983], [3.747, 7.184, 1.922]], "Sc": [[4.137, 0.678, 10.383], [4.565, 7.074, 8.49], [1.977, 6.785, 0.719], [4.458, 4.314, 5.463], [3.15, 9.022, 3.018], [5.793, 0.361, 2.613], [8.833, 6.623, 2.09], [3.795, 2.768, 1.988], [8.865, 10.572, 2.654], [3.962, 7.887, 5.747], [3.68, 4.414, 10.128], [0.713, 7.43, 3.714]], "Zr": [[7.536, 3.597, 3.019], [9.388, 0.186, 8.453], [6.942, 5.317, 7.441], [6.608, 8.241, 3.898], [0.54, 4.263, 1.956], [0.434, 10.235, 5.799], [9.012, 7.587, 5.985], [10.03, 3.504, 8.7], [9.926, 7.077, 9.178], [3.489, 0.542, 5.158], [0.747, 1.337, 3.418], [0.311, 9.487, 0.645], [2.504, 9.689, 8.294], [7.322, 1.418, 10.641], [6.738, 9.374, 7.579], [8.113, 1.086, 5.416], [4.752, 8.251, 0.489], [7.045, 4.979, 10.727]]}}, "structure_relaxed_by_dft": {"cubic_cell_side_angstrom": 10.758, "positions_angstrom": {"Hf": [[0.978, 1.801, 0.09], [9.91, 4.31, 5.086], [4.891, 5.579, 2.672], [2.142, 2.867, 7.085], [7.779, 8.972, 0.039], [5.176, 2.038, 7.565], [1.18, 6.047, 7.031]], "N": [[10.66, 0.558, 1.631], [3.903, 2.369, 5.963], [7.496, 10.438, 9.206], [7.445, 10.648, 1.162], [0.245, 5.412, 8.764], [9.881, 0.638, 4.454]], "O": [[4.089, 1.312, 3.41], [5.363, 1.609, 1.152], [1.497, 8.516, 1.955], [6.149, 8.114, 9.734], [0.26, 6.297, 2.01], [1.607, 10.692, 10.25], [4.796, 8.842, 7.418], [0.552, 10.342, 7.829], [3.778, 9.323, 9.836], [2.205, 4.815, 0.816], [9.38, 1.664, 9.884], [8.811, 9.943, 6.651], [5.109, 6.871, 4.221], [3.067, 2.306, 10.752], [8.338, 3.124, 4.939], [3.671, 3.461, 8.368], [2.507, 9.661, 6.233], [10.422, 8.706, 4.767], [6.986, 8.157, 5.882], [6.471, 8.177, 1.715], [0.18, 3.798, 6.743], [8.149, 4.424, 8.992], [4.281, 9.955, 1.514], [9.639, 9.216, 9.875], [0.49, 3.371, 3.89], [1.538, 1.355, 5.699], [7.309, 1.617, 3.315], [2.56, 4.731, 6.281], [7.65, 3.269, 0.864], [1.717, 2.46, 1.945], [3.522, 0.673, 8.172], [8.099, 7.443, 8.01], [0.123, 6.135, 5.182], [6.271, 0.523, 6.613], [8.533, 5.552, 6.174], [10.585, 3.552, 0.284], [9.045, 1.819, 7.24], [2.492, 7.63, 4.404], [10.643, 7.679, 7.31], [1.015, 2.39, 8.814], [1.927, 10.47, 3.876], [5.921, 4.245, 3.961], [6.173, 3.612, 6.798], [9.331, 8.713, 1.682], [0.915, 7.816, 10.153], [3.514, 4.369, 3.376], [4.997, 4.379, 0.931], [7.335, 10.094, 3.994], [8.478, 6.639, 0.016], [3.626, 6.597, 10.2], [8.389, 7.265, 3.913], [4.65, 9.514, 4.393], [5.727, 5.373, 9.239], [5.134, 6.121, 6.754], [9.299, 4.699, 2.975], [2.695, 7.342, 7.542], [5.686, 1.736, 9.473], [6.988, 5.582, 1.996], [3.751, 7.193, 1.921]], "Sc": [[4.121, 0.677, 10.39], [4.549, 7.056, 8.489], [1.99, 6.784, 0.712], [4.445, 4.31, 5.468], [3.153, 9.038, 3.007], [5.795, 0.34, 2.622], [8.853, 6.618, 2.086], [3.801, 2.758, 2.0], [8.902, 10.531, 2.673], [3.97, 7.874, 5.744], [3.679, 4.389, 10.136], [0.717, 7.439, 3.707]], "Zr": [[7.524, 3.593, 3.03], [9.388, 0.192, 8.452], [6.945, 5.309, 7.444], [6.602, 8.235, 3.896], [0.553, 4.264, 1.969], [0.429, 10.241, 5.802], [9.009, 7.607, 5.966], [10.035, 3.507, 8.697], [9.933, 7.097, 9.173], [3.502, 0.522, 5.183], [0.77, 1.349, 3.437], [0.326, 9.49, 0.626], [2.498, 9.686, 8.299], [7.324, 1.426, 10.653], [6.742, 9.337, 7.609], [8.093, 1.098, 5.41], [4.756, 8.258, 0.48], [7.04, 4.985, 10.742]]}}, "run_times": ["melt and quench on the learned potential PET-MAD-S 1.6 (with VASP's single points, to correct its pressure), 6 runs (100 to 102 atoms): 6,323 to 13,304 s each on 4 vCPUs (AMD EPYC).", "r²SCAN+rVV10 relaxation in VASP, 6 runs (100 to 102 atoms): 219 to 1,460 s each on 16 vCPUs (AMD EPYC).", "r²SCAN response to a field in VASP, 4 runs (100 to 102 atoms): 2,042 to 2,421 s each on 16 vCPUs (AMD EPYC).", "r²SCAN+rVV10 force constants in VASP, 4 runs (100 to 102 atoms): 340 to 833 s each on 16 vCPUs (AMD EPYC, Intel Xeon).", "r²SCAN+rVV10 elastic constants in VASP, 6 runs (100 to 102 atoms): 847 to 1,505 s each on 16 vCPUs (AMD EPYC, Intel Xeon).", "HSE06 levels in VASP, 4 runs (100 to 102 atoms): 127 to 311 s each on 16 vCPUs (AMD EPYC, Intel Xeon).", "r²SCAN optical spectrum in VASP, 4 runs (100 to 102 atoms): 420 to 860 s each on 16 vCPUs (AMD EPYC, Intel Xeon)."]}